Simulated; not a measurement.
{"formula": "PtAu5Zn8", "space_group": "I-4", "property": "electric field gradients and quadrupole couplings", "method": {"name": "r²SCAN", "program": "dft", "known_error": "These runs use's own PAW data, which differ from the ground state's."}, "notes": ["The gradients are for atoms at rest. Vzz is the tensor's principal value of largest size. A coupling is the size of eQVzz/h, for the isotope's tabulated quadrupole moment Q (Stone, IAEA, INDC(NDS)-0833, 2021). A site's number counts its element's sites in the structure's order.", "Spin–orbit coupling is left out, which can move the gradients at and beside Pt and Au. In our tests it moved some heavy elements' by next to nothing, and Bi's in Bi₂Se₃ by over half."], "caution": "Some of these results are doubtful; see the notes after them.", "values": {"sites": {"Pt": {"Vzz_1e21_V_per_m2": null}, "Au1": {"Vzz_1e21_V_per_m2": 6.95, "asymmetry": 0.0, "Vzz_axis": "along c", "isotope": "197Au", "quadrupole_coupling_size_MHz": 91.9, "highest_NQR_line_MHz": 46.0}, "Au2": {"Vzz_1e21_V_per_m2": 7.79, "asymmetry": 0.43, "Vzz_axis": "at 49° to its shortest bond (to Zn)", "isotope": "197Au", "quadrupole_coupling_size_MHz": 103, "highest_NQR_line_MHz": 53.1}, "Zn1": {"Vzz_1e21_V_per_m2": 4.64, "asymmetry": 0.74, "isotope": "67Zn", "quadrupole_coupling_size_MHz": 13.7, "highest_NQR_line_MHz": 3.78}, "Zn2": {"Vzz_1e21_V_per_m2": 2.25, "asymmetry": 0.95, "isotope": "67Zn", "quadrupole_coupling_size_MHz": 6.65, "highest_NQR_line_MHz": 1.77}}}, "structure": {"cell": {"a": 7.446, "c": 8.198}, "sites": [["Pt", "2a", 0, 0, 0], ["Au", "2c", 0, 0.5, 0.25], ["Au", "8g", 0.1203, 0.2221, 0.5877], ["Zn", "8g", 0.0711, 0.3274, 0.9205], ["Zn", "8g", 0.0958, 0.1678, 0.2572]], "relaxed_in": "r²SCAN", "starting_structure": "a calculated one from the Alexandria database"}, "ground_state": {"method": "r²SCAN", "program": "dft", "energy_above_hull_meV_per_atom": 82, "magnetic_order": "none"}, "notes_on_the_results": {"notes": ["In 10²¹ V/m², Vzz comes out as −0.62 (asymmetry 0.00) at Pt. That isn't given as a value, since it changes much with the k-points.", "At Au1, a coarser mesh of k-points changes the gradient by 10%.", "At Au2, a coarser mesh of k-points changes the gradient by 6%.", "By Löwdin's projections in the DFT code, Au1's d orbitals hold 9.82 electrons, and dxy + dx²−y² − (dxz + dyz)/2 − dz² is −0.03, with z along the axis of Vzz; Au2's d orbitals hold 9.78 electrons, and dxy + dx²−y² − (dxz + dyz)/2 − dz² is −0.01, with z along the axis of Vzz. These counts move charge from anions to cations, so they compare only between sites with like neighbours, and to about 0.03 electron. A positive imbalance makes Vzz more positive, but uneven p orbitals, which aren't counted, often outweigh it.", "The gradient at Au1 and Au2 is less sure than the known error says. Those of linear gold(I) were 11 to 38% too small, and those of square-planar gold(III) up to 1.9 mm/s off, most of all where the measured one is near zero.", "At Zn1 and Zn2, a coarser mesh of k-points may change the gradient by up to a quarter, or by 0.04 × 10²¹ V/m² where it is small.", "Where the asymmetry is near 1, Vzz's sign and axis say little."]}, "run_times": {"this_property": ["r²SCAN single point with electric field gradients (14 atoms, 864 k-points): 2.3 min on 4 vCPUs (Intel Xeon).", "r²SCAN single point with electric field gradients on a coarser k-mesh as a check (14 atoms, 384 k-points): 39 s on 4 vCPUs (Intel Xeon).", "r²SCAN single point (14 atoms, 384 k-points): 26 s on 16 vCPUs (Intel Xeon).", "Together these used 19 vCPU-minutes."]}}